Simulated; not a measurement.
{"formula": "CaAl2Te4", "space_group": "P4/nbm", "property": "Raman spectrum", "method": {"name": "harmonic modes at Γ, from force constants by displacements in r²SCAN+rVV10, and Born charges and Raman tensors by perturbation theory in r²SCAN, with Placzek's formula for a powder's areas at 532 nm and 300 K, off resonance", "program": "The DFT code, with our own scripts for the modes, their symmetries and their areas", "known_error": "In our tests on 40 insulators, half of 110 measured Raman lines were met within 1.4%, and nine in ten within 7%; the line of largest area was the one that is measured strongest in 8 of 10 crystals (whose spectra we took from memory), and no efficiency was set against a measured one."}, "notes": ["Strongest means of largest area. Widths aren't calculated, and a narrow line may stand taller.", "Only a few kinds of bond are examined in naming a mode's motion, so it may also stretch others.", "The values leave out spin–orbit coupling.", "The remaining notes are on the crystal's structure and ground state.", "The gap in r²SCAN+rVV10 is typically 20 to 30% too narrow, by our tests.", "With spin–orbit coupling a gap in r²SCAN+rVV10 is usually too narrow, so it needn't be nearer the real one than the gap without."], "caution": "Some of these results are doubtful; see the notes after them.", "values": {"lines_allowed_by_symmetry": 13, "strongest_line_cm-1": 150, "strongest_line_percent_of_area": 51, "strongest_line_efficiency_1e-9_per_cm_per_sr": 6000, "total_efficiency_1e-9_per_cm_per_sr": 12000, "lines": [{"frequency_cm-1": 70, "symmetry": "Eg", "area_percent_of_strongest": "<1", "kinetic_energy_and_motion": "Te 85%"}, {"frequency_cm-1": 71, "symmetry": "B1g", "area_percent_of_strongest": "<1", "kinetic_energy_and_motion": "Te 100%"}, {"frequency_cm-1": 72, "symmetry": "B2g", "area_percent_of_strongest": "<1", "kinetic_energy_and_motion": "Te 90%"}, {"frequency_cm-1": 80, "symmetry": "Eg", "area_percent_of_strongest": "<1", "kinetic_energy_and_motion": "Te 92%"}, {"frequency_cm-1": 87, "symmetry": "Eg", "area_percent_of_strongest": 56, "kinetic_energy_and_motion": "Te 84%"}, {"frequency_cm-1": 118, "symmetry": "B2g", "area_percent_of_strongest": 9, "kinetic_energy_and_motion": "Te 90%"}, {"frequency_cm-1": 123, "symmetry": "Eg", "area_percent_of_strongest": 1, "kinetic_energy_and_motion": "Ca 86%"}, {"frequency_cm-1": 136, "symmetry": "A1g", "area_percent_of_strongest": "<1", "kinetic_energy_and_motion": "Te 100%"}, {"frequency_cm-1": 150, "symmetry": "A1g", "area_percent_of_strongest": 100, "kinetic_energy_and_motion": "Te 100%"}, {"frequency_cm-1": 264, "symmetry": "Eg", "area_percent_of_strongest": 22, "kinetic_energy_and_motion": "Al 86%; stretches Al–Te"}, {"frequency_cm-1": 289, "symmetry": "B2g", "area_percent_of_strongest": "<1", "kinetic_energy_and_motion": "Al 90%; stretches Al–Te"}, {"frequency_cm-1": 337, "symmetry": "Eg", "area_percent_of_strongest": "<1", "kinetic_energy_and_motion": "Al 85%; stretches Al–Te"}, {"frequency_cm-1": 352, "symmetry": "B2g", "area_percent_of_strongest": 7, "kinetic_energy_and_motion": "Al 90%; stretches Al–Te"}], "optical_modes_by_where_symmetry_allows_them": {"Raman": "2A1g + B1g + 4B2g + 6Eg", "infrared": "4A2u + 5Eu", "neither Raman nor infrared": "A1u + 2A2g + 2B1u + B2u"}, "mean_electronic_permittivity": 7.15}, "structure": {"origin_choice": 2, "cell": {"a": 8.08, "c": 6.703}, "sites": [["Ca", "2a", 0.25, 0.25, 0], ["Al", "2c", 0.75, 0.25, 0], ["Al", "2d", 0.75, 0.25, 0.5], ["Te", "8m", 0.0725, 0.9275, 0.2474]], "relaxed_in": "r²SCAN+rVV10", "starting_structure": "a calculated one, made by putting other elements into a structure from the Materials Project or the Crystallography Open Database and relaxing it with the learned potential PET-OMat"}, "ground_state": {"method": "r²SCAN+rVV10", "program": "dft", "energy_above_hull_meV_per_atom": 7, "magnetic_order": "none"}, "notes_on_the_results": {"notes": ["In the vibration at 150 cm⁻¹, with the largest move of an atom taken as 0.1 Å, the first-order changes of length include +0.08 Å for Al–Te (2.62 to 2.64 Å long) and −0.02 Å for Ca–Te (3.41 Å long).", "For the three strongest lines, the sites with at least 15% of the kinetic energy are: Te (100%) in the A1g line at 150 cm⁻¹; Te (84%) in the Eg line at 87 cm⁻¹; Al2 (54%) and Al1 (32%) in the Eg line at 264 cm⁻¹. An element's sites are numbered in the structure's order.", "With a least direct gap of only 1.77 eV in r²SCAN+rVV10, the Raman strengths are rough, and in our test a gap of 1.2 eV gave ZnO the wrong strongest line. They grow fast as a gap narrows, so any error in the gap shows in them, and a laser of 2.33 eV that is near the real gap, or above it, gives other strengths, by resonance.", "A separate calculation of its harmonic spectrum, by frozen waves, found no imaginary mode at its own wavevectors."]}, "run_times": {"this_property": ["r²SCAN+rVV10 finite-difference Γ-point phonons with their ground state (14 atoms, 36 k-points): 48 s on 16 vCPUs (AMD EPYC).", "r²SCAN DFPT permittivity and Born charges with their ground state (14 atoms, 36 k-points, further k-points of its own for the field's response): 37 s on 16 vCPUs (AMD EPYC).", "r²SCAN DFPT Raman tensors and χ⁽²⁾ with their ground state (14 atoms, 36 k-points, 150-point k-mesh for the density and further k-points of its own for the field's response): 3.9 min on 16 vCPUs (Intel Xeon).", "Together these used 85 vCPU-minutes."]}}